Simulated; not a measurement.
{"formula": "Cd4Al6O12Te", "space_group": "I-43m", "property": "Bader charges", "method": {"name": "r²SCAN, with Bader's analysis of the density", "program": "our DFT code", "known_error": "In our tests on over 100 crystals, our DFT code's and VASP's mean charges of an element differed by 0.01 e in the median, and by about 0.3 e at most, in perchlorates, where our DFT code's match a calculation with all the electrons."}, "notes": ["A Bader charge is not an oxidation state: in a salt it's usually smaller, and in an alloy it also counts how the atoms share the space.", "Our own script averages the atoms' charges, and gives any maximum of the density on a bond between two like atoms of a non-metal or metalloid to those atoms.", "The values leave out spin–orbit coupling.", "The remaining notes are on the crystal's structure and ground state.", "The gap in r²SCAN is typically 20 to 30% too narrow, by our tests.", "With spin–orbit coupling a gap in r²SCAN is usually too narrow, so it needn't be nearer the real one than the gap without."], "values": {"mean_charges_e": {"Cd": 1.16, "Al": 2.57, "O": -1.62, "Te": -0.6}, "mean_basin_volumes_Å3": {"Cd": 19.1, "Al": 3.5, "O": 18.1, "Te": 47.1}}, "structure": {"cell": {"a": 8.977}, "sites": [["Cd", "8c", 0.1799, 0.1799, 0.1799], ["Al", "12d", 0.25, 0.5, 0], ["O", "24g", 0.1436, 0.1436, 0.4207], ["Te", "2a", 0, 0, 0]], "relaxed_in": "r²SCAN", "starting_structure": "a calculated one from the Materials Project"}, "ground_state": {"method": "r²SCAN", "program": "our DFT code", "energy_above_hull_meV_per_atom": 0, "magnetic_order": "none"}, "run_times": {"this_property": ["Our DFT code, r²SCAN single point with Bader charges (23 atoms, 5×5×5 k-mesh): 24 s on 4 vCPUs (AMD EPYC)."]}}